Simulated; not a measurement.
{"formula": "Li4Cr3Nb2V3O16", "space_group": "Cm", "property": "relaxed structure and formation energy", "method": {"name": "r²SCAN+U (U = 1 eV on Cr and 1 eV on V)", "program": "dft", "known_error": "On oxides and halides with a U in our tests, it missed measured formation enthalpies by 0.03 eV per atom and volumes by 1% on average. Its competing phases and elements may have used any of our builds. Put on one zero, their energies agreed within 0.13 meV per atom in nine of ten, but about one magnetic run in fifty ended in another state."}, "notes": ["A learned potential took the relaxation's first steps, and DFT finished it. No distortion of lower symmetry was looked for, except any that an order of spins or orbitals brings, so the crystal may be unstable against one.", "The hull is built from a list of measured and predicted phases of these elements, in the same method. Most of those were relaxed by a learned potential and then loosely by DFT, which in a few left the potential's cell as it was.", "The energies of the metals with a U, and of O₂, F₂ and Cl₂, each have a shift that is fitted to measured formation enthalpies.", "A label such as Li1 counts that element's sites, in the structure's order.", "Our list of phases has no other structure of this formula, so none was compared.", "The relaxed crystal is itself among the listed phases, one from the Materials Project.", "Its gap is called direct or indirect in the zone of the magnetic cell, which is twice as large as the crystal's primitive cell and folds its bands.", "In our tests on oxides, the gap in r²SCAN with a U missed measured ones by 0.5 eV on average, and was about as often too wide as too narrow.", "r²SCAN+U can choose the wrong magnetic order, or give one to a crystal that really has none."], "caution": "Some of these results are doubtful; see the notes after them.", "values": {"formation_energy_eV_per_atom": -2.6, "energy_above_hull_meV_per_atom": 6, "band_gap_eV": 1.29, "gap_is_direct": false, "least_direct_gap_eV": 1.3, "density_g_per_cm3": 4.5, "volume_Å3_per_atom": 10.25, "magnetic_order": "antiferromagnetic", "kind_of_order_is_decided_in_this_method": true, "net_moment_μB_per_formula_unit": 0.0, "dimensions_of_bonding": 3, "is_polar": true, "nearest_neighbours_Å": {"Li–O": 1.78, "V–O": 1.93, "Nb–O": 1.94, "Cr–O": 1.95}, "neighbours": {"Li1 and Li2": "4 O at 1.78 to 1.98 Å [LiO₄ tetrahedron, uneven bonds, angles 97 to 121°]", "Li3 and Li4": "4 O at 1.96 to 2.01 Å [LiO₄ tetrahedron, angles 105 to 113°]", "Cr1 and Cr2": "6 O at 1.95 to 2.06 Å [CrO₆ octahedron, angles 82 to 98°]", "Nb1 and Nb2": "6 O at 1.94 to 2.12 Å [NbO₆ octahedron, angles 77 to 99°]", "V1 and V2": "6 O at 1.93 to 2.13 Å [VO₆ octahedron, uneven bonds, angles 81 to 99°]", "O1 and O4": "1 Nb at 1.95 to 2.08 Å, 1 Li at 1.96 to 2.01 Å and 2 Cr at 1.99 to 2.06 Å", "O2 and O8": "2 V at 1.95 Å, 1 Cr at 1.95 to 1.97 Å and 1 Li at 1.79 to 1.98 Å", "O3 and O6": "1 Li at 1.96 to 1.98 Å, 2 V at 1.98 to 2.09 Å and 1 Nb at 1.95 to 2.12 Å", "O5 and O7": "1 V at 1.93 to 1.95 Å, 1 Li at 1.78 to 1.96 Å and 2 Cr at 1.95 to 1.96 Å", "O9, O10, O11 and O12": "1 Nb at 1.94 to 2.09 Å, 1 Li at 1.96 to 1.98 Å, 1 Cr at 1.98 to 2.06 Å and 1 V at 2.00 to 2.13 Å"}, "shortest_distances_of_other_pairs_Å": {"Li–Cr": 2.73, "Li–V": 2.79, "Cr–V": 2.86, "V–V": 2.86, "Cr–Cr": 2.88, "Cr–Nb": 3.09, "Nb–V": 3.12, "Li–Nb": 3.38, "Li–Li": 3.49}, "lowest_mixture_of_other_formulas": [{"formula": "LiNbO3", "space_group": "R3c", "share_of_atoms": 0.357, "formation_energy_eV_per_atom": -2.885, "structure_is_from": "the Materials Project"}, {"formula": "LiCrO2", "space_group": "R-3m", "share_of_atoms": 0.286, "formation_energy_eV_per_atom": -2.41, "structure_is_from": "the Materials Project"}, {"formula": "V2O3", "space_group": "C2/c", "share_of_atoms": 0.268, "formation_energy_eV_per_atom": -2.517, "structure_is_from": "the Materials Project"}, {"formula": "Cr2O3", "space_group": "R-3c", "share_of_atoms": 0.089, "formation_energy_eV_per_atom": -2.375, "structure_is_from": "the Materials Project"}], "energy_above_that_mixture_meV_per_atom": 6}, "structure": {"cell": {"a": 10.21, "b": 5.887, "c": 9.554, "beta": 90.84}, "sites": [["Li", "2a", 0, 0, 0], ["Li", "2a", 0.0051, 0, 0.4996], ["Li", "2a", 0.3347, 0, 0.4073], ["Li", "2a", 0.6668, 0, 0.9105], ["Cr", "2a", 0.1745, 0, 0.7239], ["Cr", "4b", 0.0877, 0.2551, 0.2229], ["Nb", "2a", 0.3318, 0, 0.0031], ["Nb", "2a", 0.6672, 0, 0.5013], ["V", "2a", 0.8295, 0, 0.2269], ["V", "4b", 0.4166, 0.2429, 0.7243], ["O", "2a", 0.1672, 0, 0.1042], ["O", "2a", 0.3358, 0, 0.6141], ["O", "2a", 0.4817, 0, 0.8515], ["O", "2a", 0.5219, 0, 0.3465], ["O", "2a", 0.6682, 0, 0.1151], ["O", "2a", 0.8363, 0, 0.5987], ["O", "2a", 1.002, 0, 0.3133], ["O", "2a", 1.0041, 0, 0.813], ["O", "4b", 0.0885, 0.2497, 0.602], ["O", "4b", 0.2409, 0.2771, 0.352], ["O", "4b", 0.2595, 0.22, 0.8525], ["O", "4b", 0.4197, 0.2473, 0.1012]], "relaxed_in": "r²SCAN+U (U = 1 eV on Cr and 1 eV on V)", "before_relaxation": {"source": "a calculated one from the Materials Project", "space_group": "Cm", "cell": {"a": 10.437, "b": 6.004, "c": 9.684, "beta": 90.52}, "sites": [["Li", "2a", 0, 0, 0], ["Li", "2a", 0.0007, 0, 0.4998], ["Li", "2a", 0.3319, 0, 0.4056], ["Li", "2a", 0.666, 0, 0.909], ["Cr", "2a", 0.1689, 0, 0.7226], ["Cr", "4b", 0.0843, 0.2561, 0.2226], ["Nb", "2a", 0.3306, 0, 0.0024], ["Nb", "2a", 0.6653, 0, 0.5009], ["V", "2a", 0.8282, 0, 0.2256], ["V", "4b", 0.4138, 0.2425, 0.724], ["O", "2a", 0.1657, 0, 0.1033], ["O", "2a", 0.3322, 0, 0.6159], ["O", "2a", 0.4792, 0, 0.8533], ["O", "2a", 0.5191, 0, 0.3471], ["O", "2a", 0.6668, 0, 0.1166], ["O", "2a", 0.8316, 0, 0.5992], ["O", "2a", 0.9987, 0, 0.3131], ["O", "2a", 0.9991, 0, 0.8125], ["O", "4b", 0.0835, 0.2516, 0.6013], ["O", "4b", 0.237, 0.2784, 0.3514], ["O", "4b", 0.258, 0.2181, 0.8506], ["O", "4b", 0.4166, 0.2468, 0.1005]]}}, "notes_on_the_results": {"notes": ["Through its 4 O, each Li shares edges with 0 to 2 Cr and 0 to 2 V, and corners with 1 to 5 Cr, 3 Nb and 1 to 5 V. Through its 6 O, Cr1 shares edges with 1 Li, 1 Nb and 4 V, and corners with 4 Li and 2 Nb. Through its 6 O, Cr2 shares edges with 1 Li, 2 Cr, 1 Nb and 2 V, and corners with 4 Li and 2 Nb. Through its 6 O, Nb1 shares edges with 1 Cr and 2 V, and corners with 6 Li, 4 Cr and 2 V. Through its 6 O, Nb2 shares edges with 2 Cr and 1 V, and corners with 6 Li, 2 Cr and 4 V. Through its 6 O, V1 shares edges with 1 Li, 4 Cr and 1 Nb, and corners with 4 Li and 2 Nb. Through its 6 O, V2 shares edges with 1 Li, 2 Cr, 1 Nb and 2 V, and corners with 4 Li and 2 Nb.", "The formation energy is relative to bcc Li, Cr's fitted energy, bcc Nb, V's fitted energy and O₂'s fitted energy.", "Occupations of the d shells' natural orbitals, out of 1 for each spin, with U = 1 eV on Cr and 1 eV on V: Cr1, majority 0.99, 0.98 × 2, 0.32, 0.30 and minority 0.25, 0.23, 0.11, 0.10, 0.09; Cr2, majority 0.99, 0.98 × 2, 0.32, 0.30 and minority 0.25, 0.23, 0.10, 0.09 × 2; V1, majority 0.98, 0.96, 0.28, 0.23, 0.15 and minority 0.24, 0.20, 0.11, 0.08, 0.07; V2, majority 0.99, 0.95, 0.28, 0.22, 0.17 and minority 0.24, 0.20, 0.11, 0.08, 0.07.", "The electrons with a U may settle in several states, and this is the lowest that a search found in this cell."]}, "run_times": {"relaxation_and_ground_state": ["The learned potential PET-OMat, first guess at the structure, which DFT may not use (28 atoms): 12 s on 4 vCPUs (AMD EPYC).", "r²SCAN+U single point, 6 runs: from 12 s (28 atoms, 36 k-points, light settings) to 3.4 min (56 atoms, 64 k-points, spin-polarised) on 4 vCPUs, summing to 7.3 min.", "r²SCAN+U single point, 47 runs (spin-polarised): from 7 s (28 atoms, 36 k-points, light settings) to 4.1 min (56 atoms, 64 k-points) on 16 vCPUs, summing to 17 min.", "r²SCAN+U single point (28 atoms, 128 k-points, spin-polarised): 5 s on one H100 GPU.", "r²SCAN+U search for the lowest filling of the orbitals, 2 runs (9 k-points, spin-polarised, light settings): 3.2 min (56 atoms) and 18 min (28 atoms) on 4 vCPUs (Intel Xeon).", "r²SCAN+U relaxation, 3 runs (28 atoms, 36 k-points, spin-polarised): from 42 s (7 steps) to 55 s (11 steps) on 16 vCPUs, summing to 2.4 min.", "r²SCAN+U relaxation (56 atoms, 18 k-points, spin-polarised, 7 steps): 6.5 min on 4 vCPUs (Intel Xeon).", "r²SCAN+U relaxation (56 atoms, 18 k-points, spin-polarised, 11 steps): 14 s on one H100 GPU.", "r²SCAN+U single point with band energies, 2 runs (56 atoms, 64 k-points, spin-polarised): 1.8 min (bands at 15 k-points) and 5.7 min (bands at 66 k-points) on 16 vCPUs (Intel Xeon).", "r²SCAN+U single point with band energies (56 atoms, 64 k-points, bands at 45 k-points, spin-polarised): 8 s on one H100 GPU.", "Together these used 9.5 vCPU-hours and 27 s of an H100."]}}